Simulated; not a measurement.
{"formula": "YAg7Zn5", "space_group": "Imm2", "property": "orbital make-up of the electronic states", "method": {"name": "r²SCAN, with Löwdin's projections of the states", "program": "our DFT code", "known_error": "In our tests on 61 crystals, our DFT code and VASP agreed within 0.05 eV on a centre and 1 point on a share nine times in ten, but another choice of orbitals often changes a share by 10 to 60% of itself, and typically moves a centre by 0.1 eV, or by 0.3 for an early metal's d and 0.7 for a metal's p."}, "notes": ["Our DFT code projects the states on free atoms' orbitals, made orthogonal by Löwdin's method, and our own script averages over energy, so counts and shares are approximate.", "A shell's centre is the mean energy of the middle 80% of its filled states, over all its element's atoms, and its marks are the means around their 10% and 90% points. Its count includes its share of the bonds, so a formally empty shell has one too.", "In our tests against measurement (in arXiv:1505.05245 and arXiv:2007.11150), r²SCAN put the d states of Zn and Cd 1.6 to 3.2 eV too high.", "Energies are from the Fermi level, and states are counted down to −12 eV, or −17 for Y 4d and Zn 3d. A shell may have gaps between its marks, so its centre is a mean and needn't be a level. Weight in a distant band can pull a mark far out, and the centre too.", "Densities of states are of both spins, and are converged to about 5%, except beside narrow peaks and in dips. Those at the Fermi level are averaged over about 0.1 eV, so beside a steep edge they take in its tail.", "The d shell of Y is wide enough to take in part of the neighbours' states, so its weight in the filled states and at the Fermi level can be too high."], "caution": "Some of these results are doubtful; see the notes after them.", "values": {"filled_shells": {"Y 4d": {"electrons_per_atom": 2.3, "centre_eV": -2.29, "lower_mark_eV": -6.4, "upper_mark_eV": -0.2}, "Ag 4d": {"electrons_per_atom": 9.8, "centre_eV": -5.13, "lower_mark_eV": -6.4, "upper_mark_eV": -4.0}, "Zn 3d": {"electrons_per_atom": 10.0, "centre_eV": -7.7, "lower_mark_eV": -8.2, "upper_mark_eV": -6.9}}, "states_at_the_fermi_level_per_eV_per_atom": 0.37, "mean_states_per_eV_per_atom_in_ranges_from_the_fermi_level": {"−1.5 to 0 eV": 0.31, "−0.3 to 0 eV": 0.37, "0 to 0.3 eV": 0.37, "0 to 1.5 eV": 0.31}, "shares_at_the_fermi_level_percent": {"Y 4d": 25, "Ag 4d": 7, "Zn 3d": 1, "the rest": 67}, "states_at_the_fermi_level_per_eV_per_atom_of_its_element": {"Y 4d": 1.22, "Ag 4d": 0.047, "Zn 3d": 0.008}}, "structure": {"cell": {"a": 5.13, "b": 9.223, "c": 9.281}, "sites": [["Y", "2a", 0, 0, 0], ["Ag", "2a", 0, 0, 0.3459], ["Ag", "2a", 0, 0, 0.6491], ["Ag", "2b", 0, 0.5, 0.2836], ["Ag", "4d", 0, 0.2929, 0.5074], ["Ag", "4d", 0, 0.3484, 0.0023], ["Zn", "2b", 0, 0.5, 0.7254], ["Zn", "8e", 0.2496, 0.252, 0.7552]], "relaxed_in": "r²SCAN", "starting_structure": "a calculated one from the Alexandria database"}, "ground_state": {"method": "r²SCAN", "program": "our DFT code", "energy_above_hull_meV_per_atom": 4, "magnetic_order": "none"}, "notes_on_the_results": {"notes": ["Within 1.5 eV of the Fermi level the density of states, per eV and atom and averaged over about 0.1 eV, is highest (0.41) at +0.75 eV. Within 1.5 eV of the Fermi level it is lowest (0.14) at +1.45 eV.", "The rest of the states lies in shells that aren't named, such as most elements' outer s, or in no orbital, as between the atoms. At the Fermi level it is so large that the named shells are a poor description. Most metals' empty p shells aren't projected on, so their neighbours' counts and shares take in part of that weight."]}, "run_times": {"this_property": ["Our DFT code, r²SCAN single point with density of states (13 atoms, 8×8×8 k-mesh, 15×15×15 k-mesh for the density of states): 2.2 min on 16 vCPUs (AMD EPYC)."]}}